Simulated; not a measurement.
{"material": "amorphous La₆₉Hf₁₈Si₁₃ oxide", "nominal_atomic_percent": {"Hf": 6.78, "La": 25.99, "O": 62.34, "Si": 4.9}, "how_its_cells_were_made": "The learned potential PET-MAD-S 1.6 cooled 6 melts of about 100 atoms (starting temperature 3500 to 4000 K) at 79 to 230 K/ps, with its pressure corrected to DFT's, to 45% of their starting temperature, and then to 300 K in a few ps. VASP, in r²SCAN+rVV10 without spin, then relaxed each glass's atoms and volume at 0 K. Springs kept the hot anions from pairing. So fast a quench leaves more disorder than a real glass has, and the composition may really crystallise or unmix.", "cell": "Number 3 of 6. One cell's values scatter about the glass's.", "atoms_in_the_cell": {"Hf": 6, "La": 26, "O": 61, "Si": 5}, "structure": {"method": "A learned potential's quench, last relaxed in r²SCAN+rVV10 by our DFT code.", "cubic_cell_side_angstrom": 11.418, "positions_angstrom": {"Hf": [[7.11, 0.71, 5.84], [9.69, 6.35, 8.24], [1.06, 6.91, 5.75], [5.04, 8.05, 0.08], [11.34, 3.58, 10.34], [7.06, 6.65, 2.29]], "La": [[3.79, 1.69, 5.56], [2.02, 5.74, 0.96], [3.75, 9.67, 7.53], [6.06, 3.33, 2.76], [10.36, 11.24, 11.4], [10.05, 4.67, 2.35], [6.67, 9.06, 5.73], [1.28, 0.84, 8.62], [1.39, 7.84, 9.28], [2.3, 10.04, 0.58], [1.51, 2.27, 2.3], [11.09, 8.68, 2.58], [5.41, 0.63, 11.02], [1.5, 10.79, 4.61], [7.14, 4.99, 10.33], [4.07, 8.36, 3.39], [6.84, 4.19, 6.15], [7.52, 9.35, 9.11], [7.32, 10.1, 1.94], [10.41, 9.71, 7.05], [9.76, 0.88, 3.69], [9.19, 6.7, 4.96], [9.0, 1.62, 8.45], [0.26, 3.4, 5.86], [9.55, 7.49, 11.34], [3.17, 4.35, 8.27]], "O": [[11.13, 8.28, 4.99], [8.17, 10.83, 7.19], [8.04, 5.37, 1.0], [9.5, 10.43, 2.19], [10.83, 2.95, 3.66], [7.18, 3.36, 8.65], [2.63, 6.72, 4.33], [3.44, 7.01, 8.25], [9.05, 7.3, 2.61], [4.66, 2.74, 9.71], [0.11, 9.25, 0.25], [1.66, 1.82, 4.62], [5.05, 6.55, 1.71], [2.25, 10.13, 9.51], [3.4, 0.7, 1.08], [4.46, 8.74, 5.54], [3.98, 2.22, 3.01], [10.54, 8.07, 9.04], [5.83, 0.68, 2.03], [5.2, 2.69, 7.17], [10.88, 11.39, 5.51], [11.15, 5.6, 4.67], [8.87, 5.21, 6.78], [2.37, 4.52, 3.02], [7.03, 7.97, 0.68], [8.77, 8.0, 6.85], [3.79, 11.14, 3.66], [5.47, 5.42, 7.72], [7.9, 0.61, 0.19], [5.46, 9.69, 10.24], [2.53, 11.36, 6.65], [8.48, 2.16, 6.27], [4.68, 9.55, 1.38], [5.83, 8.13, 7.85], [1.49, 8.57, 6.93], [11.04, 2.8, 8.41], [6.66, 2.9, 0.28], [4.57, 4.63, 4.57], [0.2, 6.14, 7.41], [5.33, 6.59, 10.01], [0.7, 1.68, 10.77], [8.11, 6.96, 9.45], [5.46, 11.18, 6.37], [10.04, 5.22, 9.9], [0.46, 0.2, 2.47], [6.62, 8.24, 3.56], [2.21, 4.86, 5.82], [2.97, 7.75, 11.34], [1.93, 9.08, 2.74], [10.55, 11.28, 8.9], [7.66, 10.98, 4.35], [2.22, 2.62, 7.36], [6.44, 0.93, 8.9], [8.51, 2.48, 2.08], [7.43, 5.22, 3.81], [0.29, 3.91, 0.95], [0.02, 6.61, 1.34], [9.32, 2.68, 10.91], [8.76, 9.61, 10.94], [1.61, 4.78, 10.09], [6.28, 2.22, 4.71]], "Si": [[8.12, 2.2, 0.53], [4.27, 0.7, 2.49], [5.05, 6.82, 8.4], [5.83, 2.42, 8.63], [3.04, 5.11, 4.4]]}}, "density": {"method": "The volume that VASP's r²SCAN+rVV10 gave after the learned potential's quench.", "known_error": "It was 4% from the measured density (root mean square) in 45 oxide glasses and dense films.", "g_per_cm3": 6.47}, "thermal_conductivity": {"method": "Calculated by the harmonic theory of Allen and Feldman, in r²SCAN+rVV10 without spin, by our plane-wave PAW DFT code. That relaxed the cell's atoms again at its volume, to 0.003 eV/Å, and found its force constants by perturbation theory, at 500 eV and Γ. They were interpolated to 4×4×4 wavevectors, with the long-ranged forces of the Born charges. A mode's diffusivity sums its couplings to the others by the heat flux, and we gave that sum's delta function a Gaussian's standard deviation of 0.91 meV, which is four spacings of the lower half of the modes. The modes have Bose–Einstein statistics, and the structure is frozen at every temperature. Anharmonicity, the long free paths of sound waves, any electrons' heat and a film's interfaces are left out.", "known_error": "It usually reads low, and it failed its check on films. For about 55 bulk oxide glasses at room temperature, it gave a median 0.8 of the measured value, and 0.65 to 1.1 for eight in ten. About a quarter of those were measured as diffusivities, which we multiplied by our own heat capacities. For 19 oxide and nitride films the median was 0.8 too, but that range was 0.5 to 1.6, and it predicted the changes between one laboratory's films no better than assuming none. In–Zn and In–Ga–Zn oxides read 0.45 to 0.75, and no oxide of Hf or Zr could be checked. Other temperatures are nearly unchecked, and the cold values can be much lower still, as Si₃N₄'s was at 100 K.", "at_300_k_w_per_m_k": 0.704, "along_x_y_and_z_at_300_k_w_per_m_k": [0.703, 0.693, 0.716], "by_temperature_w_per_m_k": {"100 K": 0.401, "150 K": 0.527, "200 K": 0.611, "250 K": 0.667, "300 K": 0.704, "400 K": 0.749, "500 K": 0.772, "600 K": 0.786}}, "dielectric_response": {"method": "Perturbation theory in r²SCAN+rVV10 by our DFT code, on a shifted 2×2×2 mesh, with the ions' part from the harmonic modes at Γ. One soft mode can dominate that part in a cell.", "known_error": "These weren't themselves checked against measurements. In 356 oxide cells both constants were a median 2% above those of a method in VASP, whose static constant erred by about 25% against measured oxides. That one was 1.6 to 1.8 times too high for five of nine films with much La or Zr, and only 0.4 to 0.6 of the four highest measured constants, those of Nb₂O₅, SrTa₂O₆, LaLuO₃ and a bismuth borate.", "electronic_dielectric_constant": 4.1, "static_dielectric_constant": 23.3, "mean_born_charges_e": {"Hf": 4.8, "La": 4.1, "O": -2.48, "Si": 3.17}}, "notes_on_the_results": {"remarks": ["1 of the 6 melts showed Bragg peaks at first, and ended amorphous only when cooled again, faster."]}, "run_times": ["r²SCAN+rVV10 relaxation, perturbation theory with a field and Allen–Feldman sums in our DFT code (98 atoms): 702 s on 16 vCPUs (AMD EPYC)."]}